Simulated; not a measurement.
{"formula": "SnSiSe3", "space_group": "P-31m", "property": "plasma frequency and Fermi velocity", "method": {"name": "r²SCAN+rVV10", "program": "The DFT code and BoltzTraP2 26.3.1", "known_error": "In our tests on 28 metals, its plasma frequencies missed the measured ones by 13% in the median and were mostly too high, most of all in the magnets Fe and FeSn, at 1.7 and 2.6 times the measured."}, "notes": ["BoltzTraP2 interpolated the bands from 116 irreducible k-points. The sums over the Fermi surface are at 300 K, without spin–orbit coupling. The plasma frequency is Drude's, unscreened. All electrons are taken to have one mean free path λ, which isn't calculated. Correlations that make electrons heavier are left out."], "structure": {"cell": {"a": 6.608, "c": 6.759}, "sites": [["Sn", "2c", "1/3", "2/3", 0], ["Si", "2e", 0, 0, 0.1704], ["Se", "6k", 0.3285, 0, 0.2726]], "relaxed_in": "r²SCAN+rVV10", "starting_structure": "a calculated one from the Alexandria database"}, "values": {"plasma_frequency_eV": 2.4, "rms_fermi_velocity_1e5_m_per_s": 3.82, "resistivity_times_mean_free_path_1e-16_ohm_m2": 38.1, "lowest_plasma_frequency_eV": 2.26, "highest_plasma_frequency_eV": 2.47, "resistivity_times_mean_free_path_along_best_axis_1e-16_ohm_m2": 37.3, "resistivity_times_mean_free_path_along_worst_axis_1e-16_ohm_m2": 40.0}, "ground_state": {"method": "r²SCAN+rVV10", "program": "dft", "energy_above_hull_meV_per_atom": 49, "magnetic_order": "none"}, "notes_on_the_results": {"notes": ["The plasma frequency is 2.47 eV in the ab plane and 2.26 along c, with a root mean square of 2.40. On their own k-mesh, these sums have 0.39 states per eV and atom at the Fermi level.", "The resistivity times λ is 37.3 × 10⁻¹⁶ Ω m² in the ab plane and 40.0 along c, with a harmonic mean of 38.1."]}, "run_times": {"this_property": ["r²SCAN+rVV10 single point with band energies, 3 runs (10 atoms, 6×6×6 k-mesh): from 8 s (bands at 44 k-points) to 18 s (bands at 320 k-points) on 16 vCPUs (AMD EPYC), summing to 36 s.", "BoltzTraP2, band interpolation and Boltzmann transport, 2 runs (10 atoms, 2 bands): 2 s (116 irreducible k-points) and 3 s (44 irreducible k-points) on 4 vCPUs (AMD EPYC).", "Together these used 9.9 vCPU-minutes."]}}